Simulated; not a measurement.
{"formula": "LaHS", "space_group": "P6_3/mmc", "property": "orbital make-up of the electronic states", "method": {"name": "r²SCAN, with Löwdin's projections of the states", "program": "our DFT code", "known_error": "In our tests on 61 crystals, our DFT code and VASP agreed within 0.05 eV on a centre and 1 point on a share nine times in ten, but another choice of orbitals often changes a share by 10 to 60% of itself, and typically moves a centre by 0.1 eV, or by 0.3 for an early metal's d and 0.7 for a metal's p."}, "notes": ["Our DFT code projects the states on free atoms' orbitals, made orthogonal by Löwdin's method, and our own script averages over energy, so counts and shares are approximate.", "A shell's centre is the mean energy of the middle 80% of its filled states, over all its element's atoms, and its marks are the means around their 10% and 90% points. Its count includes its share of the bonds, so a formally empty shell has one too.", "Energies are from the valence-band top, and states are counted down to −12 eV, or −17 for La 5d and S 3p. A shell may have gaps between its marks, so its centre is a mean and needn't be a level. Weight in a distant band can pull a mark far out, and the centre too.", "The shares of the highest filled and the lowest empty state are means over any states that are degenerate with them. Those within 0.3 eV can differ, since a flatter band nearby can outweigh that state.", "The rest of the states lies in shells that aren't named, such as most elements' outer s, or in no orbital, as between the atoms. Most metals' empty p shells aren't projected on, so their neighbours' counts and shares take in part of that weight.", "The d shell of La is wide enough to take in part of the neighbours' states, so its weight in the filled states can be too high.", "The f shell of La is empty in the free atom, so its count is mixed in from other states, and its weight in the filled states depends much on the projection.", "r²SCAN puts the empty f levels of La too low, so their share of the lowest empty states can be too high.", "The remaining notes are on the crystal's structure and ground state.", "The gap in r²SCAN is typically 20 to 30% too narrow, by our tests."], "caution": "The crystal's structure or ground state is in some doubt; see the notes after the results.", "values": {"filled_shells": {"La 5d": {"electrons_per_atom": 1.8, "centre_eV": null, "lower_mark_eV": null, "upper_mark_eV": -0.5}, "La 4f": {"electrons_per_atom": 0.2, "centre_eV": -0.83, "lower_mark_eV": -3.3, "upper_mark_eV": -0.2}, "H 1s": {"electrons_per_atom": 1.1, "centre_eV": -1.42, "lower_mark_eV": -3.0, "upper_mark_eV": -0.2}, "S 3p": {"electrons_per_atom": 4.7, "centre_eV": -1.4, "lower_mark_eV": -2.7, "upper_mark_eV": -0.4}}, "shares_within_0.3_eV_of_the_valence_band_top_percent": {"S 3p": 41, "H 1s": 32, "La 5d": 18, "La 4f": 6, "the rest": 3}, "shares_within_0.3_eV_of_the_conduction_band_bottom_percent": {"La 5d": 59, "La 4f": 26, "S 3p": 3, "H 1s": 2, "the rest": 10}, "shares_of_the_highest_filled_state_percent": {"S 3p": 48, "H 1s": 33, "La 4f": 15, "La 5d": 3, "the rest": 2}, "shares_of_the_lowest_empty_state_percent": {"La 5d": 64, "La 4f": 22, "H 1s": 3, "the rest": 12}}, "structure": {"cell": {"a": 4.054, "c": 7.652}, "sites": [["La", "2c", "1/3", "2/3", 0.25], ["H", "2d", "1/3", "2/3", 0.75], ["S", "2a", 0, 0, 0]], "relaxed_in": "r²SCAN", "starting_structure": "a calculated one, made by putting other elements into a structure from the Materials Project or the Crystallography Open Database and relaxing it with the learned potential PET-OMat"}, "ground_state": {"method": "r²SCAN", "program": "our DFT code", "energy_above_hull_meV_per_atom": 0, "magnetic_order": "none"}, "notes_on_the_results": {"notes": ["Part of La 5d lies far down, among the s bands, which pull its lower mark down to −8.8 eV, and can pull its centre too, which comes out at −2.12 eV, so neither is given as a value.", "The remaining notes are on the crystal's structure and ground state.", "Learned potentials relaxed some other structures of this formula and put them higher, and DFT didn't calculate them, so one may still be lower."]}, "run_times": {"this_property": ["Our DFT code, r²SCAN single point with density of states (6 atoms, 196 k-points, 2,048-point k-mesh for the density of states): 17 s on 4 vCPUs (Intel Xeon)."]}}